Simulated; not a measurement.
{"subject": "Diffusion of one Ge adatom on Hf(0001)", "series": ["Adatoms on Hf(0001), in which the adatom changes", "Ge adatoms on metals' close-packed faces, in which the substrate's metal changes"], "substrate": "The cell has Hf₆₄ and one adatom, in 12.64 × 12.64 Å at 60°, and is 22.8 Å high. It was cut from the hcp crystal (a = 3.160 Å in PBEsol, and r²SCAN+rVV10's c/a of 1.577), with close-packed rows along x, and its lowest 32 atoms are held. The clean slab was relaxed in each semilocal method, also from one random shake, which found nothing lower by over 0.02 eV. No other reconstruction was tried, whatever the real face does.", "method": {"PBEsol": "Plane-wave PAW in the DFT code, with a cutoff of 420 eV (the middle of a smooth one), 3 × 3 k-points centred on Γ, Gaussian smearing of 0.15 eV extrapolated to zero, and a dipole correction. Sites and saddles were run without spin, unless a test of each found a lower magnetic state. Each site and saddle is converged to 0.03 eV/Å on DFT's own forces, and each saddle's DFT curvature along its path is negative or nearly zero, unless a doubt says otherwise. Forces had an SCF tolerance of 1e-6 eV an atom, which is looser than the default. Each energy had the default, and the program's search for lower electronic states. In a magnetic slab that search keeps the order of the slab's moments.", "r²SCAN+rVV10": "Converged in the same way at its own lattice constant (+0.8%), with a cutoff of 450 eV. Its points began at PBEsol's, and it had no search of its own for other sites or paths.", "RPBE": "Converged in the same way at its own lattice constant (+2.3%), with a cutoff of 420 eV. Its points began at PBEsol's, and it had no search of its own for other sites or paths.", "search": "The learned potential PET-MAD-S v1.6.0 and then PET-OMAD-S v1.0.0, corrected to this case's 16 PBEsol points, proposed the structures. From 6 unlike places it found 2 sites and traced 2 paths between sites, and 4 exchanges with one surface atom, of which DFT followed the lowest if it came within about 0.6 eV of the hops. Every energy here is DFT's, but which sites a saddle joins, and the stability of each point in other directions, rest on that corrected potential. An exchange that DFT didn't follow can still end far below the adatom's lowest site.", "left_out": "The energies have no zero-point or thermal part, and no spin–orbit coupling. The cell is neutral, and the surface has no defects but those named."}, "known_errors": ["Against 87 measured barriers on flat faces, mostly of metals, r²SCAN+rVV10's median error is 26% (0.08 eV), more often too high than too low, which misses our mark of 20%. Between cases that share an adatom or a substrate and differ by over 0.1 eV, it has the right order in 169 of 186 pairs, with a mean error of 47% of the mean difference. The measurements have errors too, and those of different laboratories sometimes differ severalfold. On the 67 that all three have, the median errors are 25% in r²SCAN+rVV10, 26% in PBEsol and 19% in RPBE.", "Against 26 measured adsorption energies of metal atoms, nearly all on metals, r²SCAN+rVV10's median error is 26% (0.53 eV; always guessing the measured median gives 15%), and it binds too strongly in 21. That misses our mark of 10%.", "A harder search from other starts, begun on another potential, was made for 24 random cases of this sort. It changed none of 31 barriers by over 0.03 eV, and 2 more had a value in only one of the searches. Rearranged structures are only met by chance, and it met one over 0.1 eV below the usual search's lowest in 1 of those cases. In one its lowest site was 1.6 eV (20%) higher.", "In 15 random cases on flat metals, two more layers with a finer k-mesh and more vacuum changed barriers by a mean of 0.01 eV (2% of their mean size) and at most 0.03 eV, and adsorption energies by a mean of 0.04 eV (1% or less of their mean size) and at most 0.14 eV. In 1 case the larger cell gave no barrier. In one more the two cells' lowest sites were unlike structures, 2.8 eV apart.", "In 11 random cases on flat metals, a wider cell changed barriers by a mean of 0.01 eV (3% of their mean size) and at most 0.07 eV, and adsorption energies by a mean of 0.04 eV (1% of their mean size) and at most 0.11 eV. In one more the two cells' lowest sites were unlike structures, 1.1 eV apart."], "meanings": "An adsorption energy is from the clean slab and the free atom, and is negative where the atom binds. A barrier for hopping is the highest saddle on the lowest route that was found from the adatom's lowest site to a copy of it, less that site's energy. A structure counts as rearranged, and not as a site, if an atom of the slab has left its place, or if the adatom lies over 2 Å below where it would touch the slab from above (by covalent radii).", "doubts": ["Some of these results are doubtful; see the notes after them."], "energies_eV": {"barrier for hopping, in the easiest direction": {"PBEsol": 0.211, "r²SCAN+rVV10": 0.321, "RPBE": 0.284}, "adsorption energy": {"PBEsol": -4.923, "r²SCAN+rVV10": -4.912, "RPBE": -4.148}}, "agreement_between_methods": ["The barrier for hopping spans 0.110 eV among these 3 methods, or 40% of their mean size.", "The adsorption energy spans 0.775 eV among these 3 methods, or 17% of their mean size.", "They agree on the sign of each energy that more than one of them gives."], "rates_per_second": {"about": "At 25, 100, 250 and 400 °C, for crossing one copy of that saddle from the site that its barrier counts from, by transition-state theory with no tunnelling or recrossing. Every method takes PBEsol's prefactors, which treat the adatom alone, on a held slab, as a quantum harmonic oscillator. The prefactors haven't been checked against measurements, and an error of 0.1 eV in a barrier changes a rate 49-fold at 25 °C and 5.6-fold at 400 °C.", "hopping, in the easiest direction": {"prefactor": "2.5e12, 2.5e12, 2.5e12, 2.5e12 (from vibrations of 3.2, 3.2 and 5.0 THz at the site, and 4.3 and 4.9 THz across the saddle)", "PBEsol": "6.8e8, 3.5e9, 2.3e10, 6.6e10", "r²SCAN+rVV10": "9.4e6, 1.2e8, 2.0e9, 9.8e9", "RPBE": "4.0e7, 3.6e8, 4.6e9, 1.9e10", "fastest_over_slowest": "72, 31, 11, 6.7"}}, "routes_in_PBEsol": {"barrier for hopping, in the easiest direction": "Routes of this height span the whole plane. On the corrected potential one of them has 2 moves, of 1.8 and 1.8 Å, and advances by (1.6, 2.7) Å."}, "sites_and_saddles_in_PBEsol": {"lowest site": {"place": "an hcp hollow (above an atom of the second layer)", "nearest_neighbours_A": "3 Hf at 2.68", "height_over_the_clean_slab's_outermost_atom_A": 1.94, "most_displaced_atom_of_the_slab": "Hf, by 0.05 Å", "adatom's_Hirshfeld_moment_muB": 0.0, "change_in_the_work_function_eV": 0.09, "atoms_around_the_adatom_A": "Ge 0.00 0.00 0.00; Hf -1.60 -0.92 -1.94; Hf 0.00 1.85 -1.94; Hf 1.60 -0.92 -1.94; Hf -3.18 1.83 -1.89; Hf 3.18 1.84 -1.89; Hf 0.00 -3.67 -1.89"}, "saddle of the hop": {"energy_over_the_lowest_site_eV": 0.211, "place": "0.3 Å from a bridge", "nearest_neighbours_A": "2 Hf at 2.61, 1 Hf at 2.87", "height_over_the_clean_slab's_outermost_atom_A": 1.77, "most_displaced_atom_of_the_slab": "Hf, by 0.23 Å", "adatom's_Hirshfeld_moment_muB": 0.0, "change_in_the_work_function_eV": 0.08, "adatom's_rough_share_of_the_motion_along_the_path": 0.8, "atoms_around_the_adatom_A": "Ge 0.00 0.00 0.00; Hf -0.65 -1.69 -1.87; Hf 1.14 1.41 -1.87; Hf -2.01 1.16 -1.69; Hf 2.47 -1.43 -1.65; Hf 1.00 -0.58 -4.13"}, "other site 1": {"energy_over_the_lowest_site_eV": 0.16, "place": "an fcc hollow (above no atom of the second layer)", "nearest_neighbours_A": "1 Hf at 2.67, 2 Hf at 2.68", "height_over_the_clean_slab's_outermost_atom_A": 1.9, "most_displaced_atom_of_the_slab": "Hf, by 0.08 Å", "adatom's_Hirshfeld_moment_muB": 0.0, "change_in_the_work_function_eV": 0.09, "atoms_around_the_adatom_A": "Ge 0.00 0.00 0.00; Hf -0.01 -1.86 -1.92; Hf 1.61 0.94 -1.92; Hf -1.62 0.94 -1.92; Hf 3.12 -1.80 -1.83; Hf -3.14 -1.80 -1.83; Hf -0.01 3.62 -1.83"}}, "clean_surface": {"work_function_eV": {"PBEsol": 4.44, "r²SCAN+rVV10": 4.34, "RPBE": 4.19}, "top_layer's_d_band_centre_from_the_Fermi_level_eV": {"PBEsol": {"Hf": 1.63}}, "largest_Hirshfeld_moment_of_an_atom_muB": {"PBEsol": 0.0, "r²SCAN+rVV10": 0.88, "RPBE": 0.59}}, "free_atom": {"moment_muB": {"PBEsol": 2.0, "r²SCAN+rVV10": 2.0, "RPBE": 2.0}}, "notes_on_the_results": {"doubts": ["The clean slab is magnetic in r²SCAN+rVV10 (up to 0.88 μB on an atom) and RPBE (up to 0.59 μB on an atom), but not in PBEsol. That magnetism may be an error of the functional, which its values then carry."]}, "run_times": ["r²SCAN+rVV10 relaxation of a bulk metal in the DFT code (2 atoms): 16 s on 8 vCPUs (AMD EPYC).", "r²SCAN+rVV10 relaxation of a clean slab (64 atoms): 4,021 s on 16 vCPUs (AMD EPYC).", "PBEsol relaxation of a bulk metal in the DFT code (2 atoms): 10 s on 8 vCPUs (AMD EPYC).", "PBEsol relaxation of a clean slab, 2 runs (64 atoms): 178 to 655 s each on 16 vCPUs (AMD EPYC).", "search for sites and paths on the learned potential PET-MAD-S v1.6.0 (65 atoms): 177 s on 8 vCPUs (Intel Xeon).", "PBEsol single points that steer the search in the DFT code, 3 runs (65 atoms): 11 to 20 s each on one H100.", "search for sites and paths on the learned potential PET-OMAD-S v1.0.0, corrected to the DFT points so far, 3 runs (65 atoms): 64 to 163 s each on 8 vCPUs (AMD EPYC, Intel Xeon).", "PBEsol points that settle a minimum, and its search for lower states, in the DFT code, 2 runs (65 atoms): 43 to 47 s each on one H100.", "PBEsol points that settle a saddle, and its search for lower states, in the DFT code (65 atoms): 61 s on one H100.", "PBEsol single point of a clean slab, with the search for lower states, in the DFT code (64 atoms): 679 s on 16 vCPUs (AMD EPYC).", "PBEsol states of a free atom in the DFT code (1 atoms): 44 s on 8 vCPUs (Intel Xeon).", "PBEsol single points for the adatom's vibrations in the DFT code, 2 runs (65 atoms): 28 to 31 s each on one H100.", "r²SCAN+rVV10 single point of a clean slab, with the search for lower states, in the DFT code (64 atoms): 1,339 s on 16 vCPUs (AMD EPYC).", "r²SCAN+rVV10 states of a free atom in the DFT code (1 atoms): 199 s on 8 vCPUs (Intel Xeon).", "r²SCAN+rVV10 points that settle a minimum, and its search for lower states, in the DFT code, 2 runs (65 atoms): 75 to 84 s each on one H100.", "r²SCAN+rVV10 points that settle a saddle, and its search for lower states, in the DFT code (65 atoms): 100 s on one H100.", "RPBE relaxation of a bulk metal in the DFT code (2 atoms): 22 s on 8 vCPUs (AMD EPYC).", "RPBE relaxation of a clean slab, 2 runs (64 atoms): 407 to 859 s each on 16 vCPUs (AMD EPYC).", "RPBE single point of a clean slab, with the search for lower states, in the DFT code (64 atoms): 857 s on 16 vCPUs (AMD EPYC).", "RPBE states of a free atom in the DFT code (1 atoms): 73 s on 8 vCPUs (AMD EPYC 9755).", "RPBE points that settle a minimum, and its search for lower states, in the DFT code, 2 runs (65 atoms): 58 to 61 s each on one H100.", "RPBE points that settle a saddle, and its search for lower states, in the DFT code (65 atoms): 85 s on one H100."]}